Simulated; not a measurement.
{"formula": "Bi2TeSeCl2", "space_group": "P3m1", "property": "relaxed structure and formation energy", "method": {"name": "r²SCAN+rVV10", "program": "dft", "known_error": "On layered crystals in our tests, it missed measured formation enthalpies by 0.08 eV per atom and volumes by 1.9% on average. Its competing phases and elements may have used any of our builds. Put on one zero, their energies agreed within 0.13 meV per atom in nine of ten, but about one magnetic run in fifty ended in another state."}, "notes": ["A learned potential took the relaxation's first steps, and DFT finished it. No distortion of lower symmetry was looked for, except any that an order of spins or orbitals brings, so the crystal may be unstable against one.", "The values with spin–orbit coupling rest on a further run, with no atom moved. All the others leave it out. In our tests on four compounds of Pb, formation energies lay 0.12 eV per atom below measured enthalpies on average without the coupling, and 0.03 below with it.", "The hull is built from a list of measured and predicted phases of these elements, in the same method. Most of those were relaxed by a learned potential and then loosely by DFT, which in a few left the potential's cell as it was.", "Without spin–orbit coupling, which lowers free atoms of Tl, Pb, Bi and Po, the cohesive energy is too high.", "A label such as Bi1 counts that element's sites, in the structure's order.", "Our list of phases has no other structure of this formula, so none was compared.", "Its two gaps alone don't show whether spin–orbit coupling has inverted the bands.", "Without spin–orbit coupling, the gap in r²SCAN+rVV10 of a compound of Pb, Bi or Po can be far wider than the real one, as it is in PbTe and Bi₂Te₃.", "With spin–orbit coupling a gap in r²SCAN+rVV10 is usually too narrow, unless the bands are inverted, so it needn't be nearer the real one than the gap without."], "values": {"formation_energy_eV_per_atom": -0.752, "energy_above_hull_meV_per_atom": 17, "cohesive_energy_eV_per_atom": 2.91, "band_gap_eV": 1.27, "gap_is_direct": false, "least_direct_gap_eV": 1.34, "density_g_per_cm3": 6.14, "volume_Å3_per_atom": 31.34, "magnetic_order": "none", "formation_energy_with_spin_orbit_eV_per_atom": -0.666, "band_gap_with_spin_orbit_eV": 0.49, "least_direct_gap_with_spin_orbit_eV": 0.51, "dimensions_of_bonding": 2, "is_polar": true, "nearest_neighbours_Å": {"Bi–Se": 2.85, "Bi–Cl": 2.95, "Bi–Te": 3.0}, "neighbours": {"Bi1": "3 Se at 2.85 Å and 3 Cl at 2.96 Å", "Bi2": "3 Cl at 2.95 Å and 3 Te at 3.00 Å", "Te": "3 Bi at 3.00 Å", "Se": "3 Bi at 2.85 Å", "Cl1": "3 Bi at 2.95 Å", "Cl2": "3 Bi at 2.96 Å"}, "lowest_mixture_of_other_formulas": [{"formula": "BiSeCl", "space_group": "Pnma", "share_of_atoms": 0.5, "formation_energy_eV_per_atom": -0.82, "structure_is_from": "the Materials Project"}, {"formula": "BiTeCl", "space_group": "P6_3mc", "share_of_atoms": 0.5, "formation_energy_eV_per_atom": -0.718, "structure_is_from": "the Materials Project"}], "energy_above_that_mixture_meV_per_atom": 17}, "structure": {"cell": {"a": 4.177, "c": 12.446}, "sites": [["Bi", "1a", 0, 0, 0], ["Bi", "1b", "1/3", "2/3", 0.4798], ["Te", "1a", 0, 0, 0.6232], ["Se", "1b", "1/3", "2/3", 0.1214], ["Cl", "1c", "2/3", "1/3", 0.3433], ["Cl", "1c", "2/3", "1/3", 0.8625]], "relaxed_in": "r²SCAN+rVV10", "before_relaxation": {"source": "a calculated one from the Open Quantum Materials Database", "space_group": "P3m1", "cell": {"a": 4.215, "c": 13.045}, "sites": [["Bi", "1a", 0, 0, 0], ["Bi", "1b", "1/3", "2/3", 0.4912], ["Te", "1a", 0, 0, 0.6295], ["Se", "1b", "1/3", "2/3", 0.1172], ["Cl", "1c", "2/3", "1/3", 0.36], ["Cl", "1c", "2/3", "1/3", 0.8685]]}}, "notes_on_the_results": {"notes": ["Through its 3 Se and 3 Cl, Bi1 shares edges with 6 Bi. Through its 3 Te and 3 Cl, Bi2 shares edges with 6 Bi.", "The strongest bonds, judged by their lengths, form layers, and the shortest contact between those is Se–Cl at 3.67 Å.", "The formation energy is relative to rhombohedral Bi, trigonal Te, trigonal Se and Cl₂ molecules.", "No moments survive from a start with parallel spins.", "The band gap is indirect, from a point near k = (0.07, 0, 0) to Γ. At their nearest, the two edges' k-points lie 0.12 Å⁻¹ apart. The least direct gap lies at Γ. Here k is in the reciprocal axes of the conventional cell."]}, "run_times": {"relaxation_and_ground_state": ["The learned potential PET-MAD, first guess at the structure, which DFT may not use (6 atoms): 12 s on 4 vCPUs (Intel Xeon).", "r²SCAN+rVV10 single point, 2 runs (6 atoms): 4 s (36 k-points) and 11 s (72 k-points, spin-polarised) on 4 vCPUs (AMD EPYC).", "r²SCAN+rVV10 relaxation (6 atoms, 72 k-points, 7 steps): 17 s on 4 vCPUs (AMD EPYC).", "r²SCAN+rVV10 relaxation (6 atoms, 225 k-points, 6 steps): 9 s on 16 vCPUs (AMD EPYC).", "r²SCAN+rVV10 single point with band energies, 3 runs (6 atoms, 72 k-points): from 9 s (bands at 19 k-points) to 21 s (bands at 58 k-points) on 4 vCPUs, summing to 42 s.", "r²SCAN+rVV10+SOC single point with band energies (6 atoms, 36 k-points, bands at 10 k-points): 14 s on 4 vCPUs (AMD EPYC).", "r²SCAN+rVV10+SOC single point with band energies (6 atoms, 36 k-points, with a search for the band edges over many further k-points): 13 s on 16 vCPUs (AMD EPYC).", "Together these used 13 vCPU-minutes."]}}